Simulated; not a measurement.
{"formula": "Sr3Os2O9", "space_group": "R-3m", "property": "orbital make-up of the electronic states", "method": {"name": "r²SCAN, with Löwdin's projections of the states", "program": "our DFT code", "known_error": "In our tests on 61 crystals, our DFT code and VASP agreed within 0.05 eV on a centre and 1 point on a share nine times in ten, but another choice of orbitals often changes a share by 10 to 60% of itself, and typically moves a centre by 0.1 eV, or by 0.3 for an early metal's d and 0.7 for a metal's p."}, "notes": ["Our DFT code projects the states on free atoms' orbitals, made orthogonal by Löwdin's method, and our own script averages over energy, so counts and shares are approximate.", "A shell's centre is the mean energy of the middle 80% of its filled states, over all its element's atoms, and its marks are the means around their 10% and 90% points. Its count includes its share of the bonds, so a formally empty shell has one too.", "What a shell has below the lowest energy that is counted, as in the 2s bands of N, O and F, is left out, so its count can be short.", "Energies are from the Fermi level, and states are counted down to −12 eV. A shell may have gaps between its marks, so its centre is a mean and needn't be a level. Weight in a distant band can pull a mark far out, and the centre too.", "Densities of states are of both spins, and are converged to about 5%, except beside narrow peaks and in dips. Those at the Fermi level are averaged over about 0.1 eV, so beside a steep edge they take in its tail.", "The rest of the states lies in shells that aren't named, such as most elements' outer s, or in no orbital, as between the atoms. Most metals' empty p shells aren't projected on, so their neighbours' counts and shares take in part of that weight.", "The empty d shell of Sr is projected on for the shares, and not for the counts.", "The d shell of Sr is wide enough to take in part of the neighbours' states, so its weight at the Fermi level can be too high.", "These states are calculated without spin–orbit coupling, which would split Os 5d.", "The remaining notes are on the crystal's structure and ground state.", "Without a U, r²SCAN can turn an insulating oxide or halide with moments into a metal.", "The magnetic orders were compared without spin–orbit coupling, which is strong on Os, and can change which is lowest.", "r²SCAN can give a metal moments that are too large, or that the real one lacks, and can choose the wrong order."], "structure": {"cell": {"a": 5.517, "c": 20.031}, "sites": [["Sr", "3a", 0, 0, 0], ["Sr", "6c", 0, 0, 0.2097], ["Os", "6c", 0, 0, 0.3931], ["O", "9e", 0.5, 0, 0], ["O", "18h", 0.1645, 0.8355, 0.5593]], "relaxed_in": "r²SCAN", "starting_structure": "a calculated one, made by putting other elements into a structure from the Materials Project or the Crystallography Open Database and relaxing it with the learned potential PET-OMat"}, "values": {"filled_shells": {"Os 5d": {"electrons_per_atom": 5.1, "centre_eV": -5.7, "lower_mark_eV": -7.9, "upper_mark_eV": -0.4}, "O 2p": {"electrons_per_atom": 5.0, "centre_eV": -4.11, "lower_mark_eV": -7.3, "upper_mark_eV": -2.0}}, "states_at_the_fermi_level_per_eV_per_atom": 0.42, "mean_states_per_eV_per_atom_in_ranges_from_the_fermi_level": {"−1.5 to 0 eV": 0.19, "−0.3 to 0 eV": 0.38, "0 to 0.3 eV": 0.41, "0 to 1.5 eV": 0.38}, "shares_at_the_fermi_level_percent": {"O 2p": 50, "Os 5d": 45, "Sr 4d": 3, "the rest": 2}, "states_at_the_fermi_level_per_eV_per_atom_of_its_element": {"Sr 4d": 0.05, "Os 5d": 1.34, "O 2p": 0.32}}, "ground_state": {"method": "r²SCAN", "program": "our DFT code", "energy_above_hull_meV_per_atom": 0, "magnetic_order": "antiferromagnetic"}, "notes_on_the_results": {"notes": ["Within 1.5 eV of the Fermi level the density of states, per eV and atom and averaged over about 0.1 eV, is highest (0.78) at +1.00 eV. It stays above half of that from +0.73 to +1.33 eV. Unaveraged, it is under 0.002, as in a gap or a very light band, from about −1.77 to −1.02 eV."]}, "run_times": {"this_property": ["Our DFT code, r²SCAN single point with density of states, 2 runs (28 atoms, 8×8×8 k-mesh, 14×14×14 k-mesh for the density of states, spin-polarised): 5.8 to 6.1 min each on 16 vCPUs (Intel Xeon).", "Of these, the runs added for the analysis of the shells (methods run: r²SCAN) used 98 vCPU-minutes.", "Of these, the runs added for the analysis of the Fermi level (methods run: r²SCAN) used 93 vCPU-minutes.", "A calculation may also rest on runs that weren't added for it."]}}